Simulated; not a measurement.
{"formula": "CsTlFe2I8", "space_group": "P-3", "property": "magnetic ground state among collinear orders", "method": {"name": "r²SCAN+U+rVV10 (U = 2.5 eV on Fe)", "program": "dft", "known_error": "On oxides and halides with a U in our tests, it told rightly whether a magnet has a net moment or is an antiferromagnet in 158 of 184, missed measured ordered moments by 0.3 μB on average, and gave an order to 10 of 11 that really have none. Its competing phases and elements may have used any of our builds. Put on one zero, their energies agreed within 0.13 meV per atom in nine of ten, but about one magnetic run in fifty ended in another state."}, "notes": ["The moments are spins alone, and a site's is that within a sphere whose radius is about 0.4 of its atom's shortest bond.", "A label such as I1 counts that element's sites, in the structure's order.", "The values with spin–orbit coupling rest on a further run, with no atom moved and the spins started along c. All the others leave it out.", "In our tests on five chlorides and bromides, the gap in r²SCAN with a U was up to 1.5 eV too narrow.", "With spin–orbit coupling a gap in r²SCAN+U+rVV10 is usually too narrow, so it needn't be nearer the real one than the gap without."], "caution": "Some of these results are doubtful; see the notes after them.", "structure": {"cell": {"a": 7.395, "c": 11.052}, "sites": [["Cs", "1a", 0, 0, 0], ["Tl", "1b", 0, 0, 0.5], ["Fe", "2d", "1/3", "2/3", 0.2338], ["I", "2d", "1/3", "2/3", 0.0028], ["I", "6g", -0.0074, 0.3499, 0.3048]], "relaxed_in": "r²SCAN+U+rVV10 (U = 2.5 eV on Fe)", "starting_structure": "a calculated one from the Alexandria database"}, "values": {"magnetic_order": "antiferromagnetic", "kind_of_order_is_decided_in_this_method": true, "net_moment_μB_per_formula_unit": 0.0, "site_moments_μB": {"Fe": [3.82, -3.82], "I1": [0.13, -0.13], "I2": [0.11, -0.11]}, "with_spin_orbit": {"sizes_of_spin_moments_μB": {"Fe": 3.8}}, "without_it_on_the_same_k_points": {"sizes_of_spin_moments_μB": {"Fe": 3.82}}, "list_of_orders": [{"order": "the ground state's order (spins opposed in 2/3 of the Fe–Fe pairs at 6.71 Å and 1/3 at 7.31 Å)", "energy_meV_per_magnetic_atom": -17.5}, {"order": "spins opposed in all of the Fe–Fe pairs at 6.71 Å and all at 7.31 Å", "energy_meV_per_magnetic_atom": -16.2}, {"order": "spins opposed in 1/3 of the Fe–Fe pairs at 6.71 Å and 1/3 at 7.31 Å", "energy_meV_per_magnetic_atom": -14.5}, {"order": "spins opposed in 2/3 of the Fe–Fe pairs at 6.71 Å and 2/3 at 7.31 Å", "energy_meV_per_magnetic_atom": -13.9}, {"order": "parallel spins", "energy_meV_per_magnetic_atom": 0}]}, "ground_state": {"method": "r²SCAN+U+rVV10", "program": "dft", "energy_above_hull_meV_per_atom": 58}, "notes_on_the_results": {"notes": ["By their coarse meshes of k-points, the list's energies can be several meV off.", "Spins are opposed in 2/3 of the Fe–Fe pairs at 6.70 Å and in 1/3 at 7.27 Å. The spins form (011) layers 1.1 to 4.4 Å apart, two up and two down. With its spins parallel, the net moment is 10.00 μB per formula unit, which counts the spin outside the spheres too.", "This is the lowest state found from nine collinear starts. The list's distances and energies, per Fe, are from rougher runs with fewer k-points, on the structure relaxed from parallel spins. With the two compared states relaxed and with the full k-points, this state lies 17.8 meV per Fe below parallel spins. The list leaves out further states, from −10.7 up.", "In its magnetic order, a distortion shifts atoms by up to 0.02 Å, which is averaged out in the structure that is given.", "The ground state's band edges weren't searched for again with spin–orbit coupling, so its gap with that may be too wide."]}}